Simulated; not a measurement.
{"formula": "K2ZrTiO5", "space_group": "Cmc2_1", "property": "refractive index and optical absorption", "method": {"name": "r²SCAN by independent particles, moved to HSE06's gap, without excitons, local fields, phonons or spin–orbit coupling", "program": "dft", "known_error": "In our tests on 54 crystals with direct gaps over 1.2 eV, it missed the refractive index measured below the gap by 3% on average, while Abbe numbers were about a quarter too high, and absorption near the edge was often only half the measured."}, "notes": ["The onsets share the error of HSE06's gap. In our tests on 35 oxides of early transition metals to which it gave over 4 eV, HSE06's gap was always wider than the measured one, mostly an edge of absorption, by 1.0 eV on average.", "Coordinates of k are in the reciprocal axes of the conventional cell.", "The remaining notes are on the crystal's structure and ground state.", "In a wide-gap oxide of Ti, V, Nb, Ta, Mo or W, the gap in r²SCAN is typically 0 to 15% below the measured edge of absorption, by our tests."], "structure": {"cell": {"a": 3.311, "b": 12.78, "c": 12.997}, "sites": [["K", "4a", 0, 0.0736, 0], ["K", "4a", 0, 0.1688, 0.3819], ["Zr", "4a", 0, 0.2229, 0.6493], ["Ti", "4a", 0, 0.4809, 0.2327], ["O", "4a", 0, 0.0486, 0.6635], ["O", "4a", 0, 0.2754, 0.0473], ["O", "4a", 0, 0.3181, 0.2477], ["O", "4a", 0, 0.3757, 0.6831], ["O", "4a", 0, 0.4936, 0.863]], "relaxed_in": "r²SCAN", "starting_structure": "a calculated one from the Alexandria database"}, "values": {"refractive_index_at_long_wavelengths": 1.85, "electronic_permittivity": 3.43, "refractive_index_at_589_nm": 1.89, "refractive_index_at_589_nm_by_polarisation": {"along a": 1.89, "along b": 1.9, "along c": 1.88}, "birefringence_at_long_wavelengths": 0.016, "birefringence_at_589_nm": 0.022, "abbe_number": 35, "onset_of_direct_absorption_at_1_per_μm_eV": 5.35, "onset_above_band_gap_eV": 0.03, "onset_of_direct_absorption_at_10_per_μm_eV": 5.58, "direct_absorption_at_589_nm_per_μm": 0, "efficiency_of_an_ideal_solar_cell_0.5_μm_thick_by_direct_absorption_percent": 0.0}, "ground_state": {"method": "r²SCAN", "program": "dft", "energy_above_hull_meV_per_atom": 60, "magnetic_order": "none"}, "notes_on_the_results": {"notes": ["Every transition is moved up by 1.27 eV, which makes the least direct gap 5.32 eV, as in HSE06. That is also its band gap.", "The transition across r²SCAN's least direct gap, at a point near k = (0.14, 0, 0), is weak: its Kane energy 2|p|²/m is 0.05 eV, as a mean over polarisations (0.11 along a, 0.01 along b and 0.05 along c). That is summed over the 2 transitions within about 0.03 eV of the lowest. The first transition at that point whose mean Kane energy is 1 eV or more lies 0.49 eV higher.", "The polarisations' onsets lie close together: their spread, from where one reaches 1 per μm to where all do, is 0.08 eV.", "Up to 12 eV, the mean ε₂, smoothed by 0.1 eV, has peaks of 3.6 at 6.5 eV, 5.5 at 8.2 eV and 3.6 at 10.9 eV."]}, "run_times": {"this_property": ["HSE06 single point with band energies (18 atoms, 20 k-points, bands at 6 k-points): 11 s on 16 vCPUs (AMD EPYC).", "r²SCAN single point with independent-particle optics (18 atoms, 80 k-points, 40-point k-mesh for the optics, 150 bands, k·p interpolation between the k-points): 63 s on 4 vCPUs (AMD EPYC).", "r²SCAN single point with independent-particle optics (18 atoms, 80 k-points, 1 k-point for the optics, 53 empty bands): 30 s on 4 vCPUs (AMD EPYC).", "Together these used 9.1 vCPU-minutes."]}}